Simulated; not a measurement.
{"title": "HF breaking the Si–O back bond of (*O)₃SiH, on α-cristobalite SiO₂(101) with 4.9 single silanols per nm²", "sort": "cleavage of a back bond", "process": "chemical etching, by neutral molecules or atoms in a vacuum, with no ions, light or solvent", "equation": "(*O)₃SiH + HF(g) → (*O)₂SiHF + *OH", "notation": "A star marks an atom that is bound to the rest of the solid, a dot a dangling bond, and (g) one molecule or atom in the gas.", "surface": "α-cristobalite SiO₂(101) with 4.9 single silanols per nm². On the reacting Si atom, H took the place of OH.", "molecules": ["HF, hydrogen fluoride"], "series": [{"series": "A molecule breaks one of a surface atom's bonds (the proton's relay: none; the surface: α-cristobalite SiO₂(101) with 4.9 single silanols per nm²; the site: 1; the bond: to *O (a back bond); the atom's end groups: H; the atom's bonds to the solid: 3)", "what_changes": "the etchant", "here": "HF"}, {"series": "A molecule breaks one of a surface atom's bonds (the etchant: HF; the surface: α-cristobalite SiO₂(101) with 4.9 single silanols per nm²; the site: 1; the bond: to *O (a back bond); the atom's end groups: H; the atom's bonds to the solid: 3)", "what_changes": "the proton's relay", "here": "none"}, {"series": "A molecule breaks one of a surface atom's bonds (the etchant: HF; the proton's relay: none; the surface: α-cristobalite SiO₂(101) with 4.9 single silanols per nm²; the site: 1; the bond: to *O (a back bond); the atom's bonds to the solid: 3)", "what_changes": "the atom's end groups", "here": "H"}, {"series": "A molecule breaks one of a surface atom's bonds (the etchant: HF; the proton's relay: none; the atom's end groups: H; the atom's bonds to the solid: 3; the kind of bond: one to the solid)", "what_changes": "the surface and its site, and where an atom has unlike bonds the one that breaks", "here": "α-cristobalite SiO₂(101) with 4.9 single silanols per nm²; site 1; (*O)₃SiH; bond to *O (a back bond)"}], "method": {"slab": "The slab was cut from the bulk crystal, with two sheets of tetrahedra. Its lowest layers are held at the bulk's places, and their cut bonds are capped with H. Its top was annealed with the learned potential PET-MAD-S 1.6, and r²SCAN+rVV10 then chose among several forms. For this record DFT relaxed all but the 40 held atoms of the slab's 111 (Si₃₂H₁₆O₆₃), in a periodic cell of 12.86 by 12.86 Å at 99° (1.63 nm²) that is 22.5 Å high. The cell's sides and the held atoms' places were set beforehand, with our DFT code, another plane-wave PAW code.", "dft": "Plane-wave PAW DFT in VASP 6.6.1, with a cutoff of 500 eV, the Γ point alone, Gaussian smearing of 0.01 eV and a dipole correction. Each gas is one molecule in a box, at the same cutoff. The PAW datasets are VASP's F_GW_new, H_GW, O_GW_new and Si, whose projectors are applied in real space on slabs. Structures were converged on r²SCAN+rVV10's own forces, to 0.03 eV/Å unless a doubt says otherwise, by our optimiser, in which a learned potential only chooses the next point. Each energy is then a single point from a fresh start, with its total moment held at a whole number. Where a closed shell on a slab had orbitals that polarise easily, or a narrow gap, a start with opposed moments was tried too, and a triplet if that won, if the gap was narrow or, in r²SCAN+rVV10, if one atom had filled and empty levels close together. A molecule with a small gap was tried at other total moments. Other methods began from r²SCAN+rVV10's moments, and on a slab kept an open shell's total. The lowest state is given, and that search can miss a lower one. The values in HSE06-D3(BJ), rev-vdW-DF2 and RPBE are such single points on r²SCAN+rVV10's structures, and not those methods' own minima or saddles. RPBE has no dispersion term, so can put a state that dispersion binds, as it does a large adsorbed molecule, far too high. Short launches in RPBE start each run, seed its spins, and print the charges of r²SCAN+rVV10's orbitals, which they then hold still. Their energies and forces, of which VASP can warn, aren't used. HSE06's exact exchange is on VASP's coarser grid (PRECFOCK = Fast), which by an estimate puts about 1% of such cases off by 0.02 to 0.05 eV, or over 10% of a small value.", "search": "Paths were searched with the potential PET-MAD (PET-MAD-S 1.6, learned from r²SCAN without spin), with D3(BJ) added. From 3 choices of reacting atoms it relaxed 157 poses with the bonds half made, tried to climb from 7 of them to saddles, and drove the bonds from 16 other starts, and found 18 paths, repeats included. 5 of the lowest paths were then tried in DFT. The record gives one that runs downhill from the gas if there is one, and otherwise the lowest, preferring those without side reactions. Each saddle has a negative curvature in DFT, and was followed down on both sides. A lower path, or another reaction altogether, may exist. Any barrier between the gas and the path's start wasn't searched for in DFT. Beside those counts, a second search from 25 new starts, with another learned potential, offered DFT two further paths. The lowest product was also sought by a second search, from new starts.", "clusters": "A value “on a cluster” is the slab's in HSE06-D3(BJ), plus the named method's less HSE06-D3(BJ)'s on H7FO3Si2, which is cut from each structure around the reacting atoms, with H on its 5 cut bonds. A gas is its own cluster. Those runs are PySCF's, all-electron and scalar-relativistic (X2C), with density fitting and no counterpoise correction. The functionals are in x2c-TZVPPall with added diffuse functions, and the VV10 and rVV10 terms are evaluated on densities that were converged without them. CCSD(T) is on restricted Hartree–Fock orbitals in x2c-TZVPPall, with a frozen core, and without the empty natural orbitals that MP2 and HSE06 hardly fill. MP2 adds those orbitals and the step to x2c-QZVPPall with diffuse functions, without extrapolating. Whatever the cluster leaves out, such as most of a molecule's binding by dispersion, stays the hybrid's. As a test of the cut, the change from r²SCAN+rVV10 to HSE06-D3(BJ) in the barrier differs by 0.04 eV between cluster and slab, or 3% of that value. In six steps of deposition, ωB97M-V's values on a cluster lay a mean 0.07 eV (6%) from its values on the whole slab in our DFT code, mostly binding more, and 0.19 eV (25%) for one adsorption.", "zero_point_terms": "They are harmonic, from the vibrations of 8 atoms at and around the reacting bonds, with all the others held. DFT's are from central differences of 0.03 Å, which soften the turning of an X–H, so that a free H₂'s or HF's reads up to about 200i cm⁻¹. "}, "known_errors": ["Where 17 saddles from the same search were set against experiments, mostly for small molecules on silicon and metals, r²SCAN+rVV10's energy from the gas was off by 0.38 eV on average (70% of their mean size), and too low in 16. Against seven measured activation energies of eliminations from silanes, halodisilanes and germanes in the gas, r²SCAN+rVV10 with zero-point terms was off by 0.18 eV on average (8%), and missed our mark on the changes between like reactions (0.28 eV off, or about 100% of their mean size). On those molecules ωB97M-V (7%) and CCSD(T) (5%) met our marks. The highest step of one atom's removal didn't predict the measured activation energies of eight whole etches of Si and SiO₂, and missed our mark. Three of those, all by halogens or their atoms, had a stage for which no path to a stable product was found, and the other five were off by 0.8 eV on average (about 80%). These checks, and any counts of repeated searches, are from calculations in our DFT code, another code. The quickest 26 of 28 steps that were searched afresh in both codes had the same sort of outcome, though in one a search found only a part of the path. Their r²SCAN+rVV10 barriers and other energies differed by a mean 0.018 eV (under 2%), and by at most 0.05 eV but for two reaction energies (0.13 and 0.28 eV), whose searches probably found different products. The other 2 weren't compared.", "In a random 44 steps with a whole barrier, a harder search from another seed moved that by a mean 0.04 eV (3%), and lowered no highest saddle by over 0.05 eV, but in two it found only a barrier 0.3 or 0.5 eV (5 or 48%) higher. Of eight with a partial or stray path, it lowered one by 1.05 eV (75% of those barriers' mean). Of 11 with no barrier, it gave a saddle in one. ", "Energies are electronic ones, extrapolated to no smearing, with no zero-point, thermal or entropy terms and no spin–orbit coupling. They hold for this slab and coverage, and the slab's size wasn't varied for this case."], "reacting_bonds": {"mechanism_searched": "The reacting Si atom gains F, and the O atom from which it parts gains H.", "site_and_mechanism": "directly", "bonds_to_form": ["Si81–F112", "O85–H113"], "bonds_to_break": ["F112–H113", "Si81–O85"]}, "outcome": "One saddle was found on the path.", "values": [{"quantity": "barrier", "definition": "The energy of the saddle less that of the adsorbed complex. The path itself starts 0.24 eV above the latter, and no barrier between those two was calculated.", "eV": {"r²SCAN+rVV10": 1.46, "CCSD(T) on a cluster": 1.65, "HSE06-D3(BJ)": 1.53, "rev-vdW-DF2": 1.4, "RPBE": 1.49, "ωB97M-V on a cluster": 1.53}, "agreement": "The slab's 3 methods with dispersion span 0.13 eV, or 9% of r²SCAN+rVV10's value.", "zero_point_term_to_add_eV": {"r²SCAN+rVV10": -0.06}}, {"quantity": "saddle's energy from the gas", "definition": "The energy of the saddle less that of the reactants apart. It's negative where the saddle lies below the gas's level.", "eV": {"r²SCAN+rVV10": 0.78, "CCSD(T) on a cluster": 1.02, "HSE06-D3(BJ)": 0.89, "rev-vdW-DF2": 0.76, "RPBE": 1.1, "ωB97M-V on a cluster": 0.89}, "agreement": "The slab's 3 methods with dispersion agree on the sign, and span 0.13 eV, or 17% of r²SCAN+rVV10's value. RPBE, without dispersion, has the same sign as r²SCAN+rVV10.", "zero_point_term_to_add_eV": {"r²SCAN+rVV10": 0.01}}, {"quantity": "reverse barrier", "definition": "The energy of the saddle less that of the path's end.", "eV": {"r²SCAN+rVV10": 0.8, "CCSD(T) on a cluster": 0.93, "HSE06-D3(BJ)": 0.8, "rev-vdW-DF2": 0.64, "RPBE": 0.57, "ωB97M-V on a cluster": 0.84}, "agreement": "The slab's 3 methods with dispersion span 0.16 eV, or 20% of r²SCAN+rVV10's value.", "zero_point_term_to_add_eV": {"r²SCAN+rVV10": -0.09}}, {"quantity": "adsorption energy", "definition": "The energy of the adsorbed complex less that of the reactants apart. It's negative where the gas binds, before it reacts. Only places near the reacting sites were searched.", "eV": {"r²SCAN+rVV10": -0.69, "CCSD(T) on a cluster": -0.63, "HSE06-D3(BJ)": -0.64, "rev-vdW-DF2": -0.64, "RPBE": -0.39, "ωB97M-V on a cluster": -0.64}, "agreement": "The slab's 3 methods with dispersion agree on the sign, and span 0.05 eV, or 7% of r²SCAN+rVV10's value. RPBE, without dispersion, has the same sign as r²SCAN+rVV10.", "zero_point_term_to_add_eV": {"r²SCAN+rVV10": 0.08}}, {"quantity": "reaction energy", "definition": "The energy of the path's end less that of the reactants apart. It's negative where the step releases energy. The product is the minimum in which this path ends, and may not be the lowest.", "eV": {"r²SCAN+rVV10": -0.02, "CCSD(T) on a cluster": 0.09, "HSE06-D3(BJ)": 0.09, "rev-vdW-DF2": 0.11, "RPBE": 0.53, "ωB97M-V on a cluster": 0.05}, "agreement": "The slab's 3 methods with dispersion lie on both sides of zero, and span 0.13 eV.", "zero_point_term_to_add_eV": {"r²SCAN+rVV10": 0.1}}, {"quantity": "reaction energy to the lowest product found", "definition": "The same equation's energy, to the lowest product of a separate search over sites and conformers, which a learned potential proposed and DFT relaxed. No path to that product was calculated. This case's series take this value. Its route or site: directly. In it O57 is bonded to H113 and Si53; Si81 is bonded to H111, F112, O85 and O78; F112 is bonded to Si81; H113 is bonded to O57.", "eV": {"r²SCAN+rVV10": -0.47, "HSE06-D3(BJ)": -0.33, "rev-vdW-DF2": -0.38, "RPBE": -0.07}, "agreement": "The slab's 3 methods with dispersion agree on the sign, and span 0.14 eV, or 30% of r²SCAN+rVV10's value. RPBE, without dispersion, has the same sign as r²SCAN+rVV10."}], "rate_constants": {"about": "log₁₀ of rates in s⁻¹ over one saddle at one site, by harmonic transition-state theory. Each takes its method's energies, and r²SCAN+rVV10's quantum vibrations of the atoms that the zero-point terms cover, with those under 50 cm⁻¹ raised to that. The spread is that of the methods with dispersion. It isn't the whole error, since tunnelling, other paths, anharmonic motion and the other atoms' entropy are left out. None is given where a barrier is too low for the theory, or from a molecule that the method binds by under 3kT. They haven't been checked against measurements, and aren't rates of growth or etching.", "tables": [{"of": "From the gas over the saddle. It's for a free site and an ideal gas at 1 Torr, and holds while adsorbed molecules mostly desorb again. None is given where they would mostly fill the site.", "rates": [{"celsius": 250, "log10_per_second": {"r²SCAN+rVV10": -4.9, "CCSD(T) on a cluster": -7.3, "HSE06-D3(BJ)": -6.0, "rev-vdW-DF2": -4.7, "RPBE": -8.0, "ωB97M-V on a cluster": -6.0}, "spread_in_decades": 2.6}, {"celsius": 600, "log10_per_second": {"r²SCAN+rVV10": -1.9, "CCSD(T) on a cluster": -3.3, "HSE06-D3(BJ)": -2.5, "rev-vdW-DF2": -1.8, "RPBE": -3.8, "ωB97M-V on a cluster": -2.6}, "spread_in_decades": 1.5}]}, {"of": "From the adsorbed complex over the saddle. The molecule can desorb instead, so this doesn't rank gases by how readily they react.", "rates": [{"celsius": 25, "log10_per_second": {"r²SCAN+rVV10": -11.5, "CCSD(T) on a cluster": -14.7, "HSE06-D3(BJ)": -12.6, "rev-vdW-DF2": -10.4, "RPBE": -11.9, "ωB97M-V on a cluster": -12.7}, "spread_in_decades": 4.3}, {"celsius": 250, "log10_per_second": {"r²SCAN+rVV10": -1.3, "CCSD(T) on a cluster": -3.1, "HSE06-D3(BJ)": -1.9, "rev-vdW-DF2": -0.7, "RPBE": -1.5, "ωB97M-V on a cluster": -2.0}, "spread_in_decades": 2.4}, {"celsius": 600, "log10_per_second": {"r²SCAN+rVV10": 4.1, "CCSD(T) on a cluster": 3.0, "HSE06-D3(BJ)": 3.7, "rev-vdW-DF2": 4.5, "RPBE": 4.0, "ωB97M-V on a cluster": 3.7}, "spread_in_decades": 1.5}]}, {"of": "Backwards from the path's end over the saddle.", "rates": [{"celsius": 25, "log10_per_second": {"r²SCAN+rVV10": 0.2, "CCSD(T) on a cluster": -2.0, "HSE06-D3(BJ)": 0.3, "rev-vdW-DF2": 2.9, "RPBE": 4.1, "ωB97M-V on a cluster": -0.5}, "spread_in_decades": 4.9}, {"celsius": 250, "log10_per_second": {"r²SCAN+rVV10": 5.4, "CCSD(T) on a cluster": 4.1, "HSE06-D3(BJ)": 5.4, "rev-vdW-DF2": 6.9, "RPBE": 7.6, "ωB97M-V on a cluster": 5.0}, "spread_in_decades": 2.8}, {"celsius": 600, "log10_per_second": {"r²SCAN+rVV10": 8.1, "CCSD(T) on a cluster": 7.4, "HSE06-D3(BJ)": 8.1, "rev-vdW-DF2": 9.0, "RPBE": 9.4, "ωB97M-V on a cluster": 7.9}, "spread_in_decades": 1.6}]}]}, "states": {"about": "All of these are r²SCAN+rVV10's, unless a key names another method. An atom's number is its place in the cell, and a bonded neighbour is any atom within about 1.3 times the sum of the covalent radii, which at a saddle can be a mere contact. Energies count from the surface before the step, with any arriving gas far away. An imaginary wavenumber is from DFT's curvature along a direction that the optimiser's model gave, so its size is roughly a lower limit. Stiff vibrations are the harmonic ones above 1300 cm⁻¹, of the atoms around the reacting bonds alone. A slab's gap and edges are those of the whole thin slab at its k-points, surface states and underside included, so they aren't the material's own. Where a molecule has no bound empty level, its LUMO is a state of its box. The dipole is the whole cell's, and is positive where its positive end is on top. Bader's charges are from VASP's smooth valence density, in basins that critic2 found, and in tests lay up to 0.23 e from those of our DFT code (about 6% of Si's, and 10% of H's). ", "in_order": [{"state": "the surface before the step", "is": "a minimum", "lengths_Å": {"Si81–O85": 1.62}, "stiff_vibrations_per_cm": [2312], "bonded_neighbours_Å": {"Si81": "H111 1.46, O85 1.62, O78 1.63, O57 1.63", "O85": "Si61 1.61, Si81 1.62"}, "bader_charges_e": {"Si81": 3.11, "O85": -1.62}, "gap_eV": {"r²SCAN+rVV10": 6.71, "HSE06-D3(BJ)": 7.72}, "band_edges_from_the_vacuum_eV": {"r²SCAN+rVV10": {"highest_filled": -8.08, "lowest_empty": -1.38}, "HSE06-D3(BJ)": {"highest_filled": -9.0, "lowest_empty": -1.27}}, "dipole_e_Å": 0.06, "angles_deg": {"Si81–O85–Si61": 142}}, {"state": "the arriving gas", "is": "a molecule of HF", "lengths_Å": {"F112–H113": 0.92}, "stiff_vibrations_per_cm": [4055], "bonded_neighbours_Å": {"F112": "H113 0.92", "H113": "F112 0.92"}, "bader_charges_e": {"F112": -0.77, "H113": 0.77}, "homo_lumo_gap_eV": {"r²SCAN+rVV10": 9.72, "HSE06-D3(BJ)": 10.73}}, {"state": "the adsorbed complex", "is": "a minimum off the path, the lowest that was found with the gas whole, which may lie at another site", "energy_eV": -0.69, "lengths_Å": {"F112–H113": 0.96, "H113–O97": 1.63, "F112–H102": 1.85}, "stiff_vibrations_per_cm": [2318, 3307], "bonded_neighbours_Å": {"O97": "H101 0.97, Si73 1.65", "H102": "O98 0.97", "F112": "H113 0.96", "H113": "F112 0.96"}, "bader_charges_e": {"O97": -1.51, "H102": 0.69, "F112": -0.82, "H113": 0.79, "sum over the atoms from the gas": -0.04}, "gap_eV": {"r²SCAN+rVV10": 6.75, "HSE06-D3(BJ)": 7.84}, "dipole_e_Å": -0.18}, {"state": "the path's start", "is": "a minimum", "energy_eV": -0.44, "lengths_Å": {"Si81–F112": 3.6, "O85–H113": 1.72, "F112–H113": 0.95, "Si81–O85": 1.65}}, {"state": "the saddle", "is": "a saddle", "energy_eV": 0.78, "lengths_Å": {"Si81–F112": 1.91, "O85–H113": 1.1, "F112–H113": 1.29, "Si81–O85": 1.79}, "angles_deg": {"H113–F112–Si81": 75, "O85–Si81–F112": 72, "F112–H113–O85": 130, "Si81–O85–H113": 84}, "imaginary_wavenumber_per_cm": 524, "stiff_vibrations_per_cm": [2173, 2279], "bonded_neighbours_Å": {"Si81": "H111 1.47, O78 1.63, O57 1.68, O85 1.79, F112 1.91", "O85": "H113 1.10, Si61 1.66, Si81 1.79", "F112": "Si81 1.91", "H113": "O85 1.10"}, "bader_charges_e": {"Si81": 3.1, "O85": -1.56, "F112": -0.81, "H113": 0.7, "sum over the atoms from the gas": -0.11}, "gap_eV": {"r²SCAN+rVV10": 6.37, "HSE06-D3(BJ)": 7.33}, "dipole_e_Å": -0.06}, {"state": "the path's end", "is": "a minimum", "energy_eV": -0.02, "lengths_Å": {"Si81–F112": 1.59, "O85–H113": 0.96, "F112–H113": 2.04, "Si81–O85": 2.83}, "stiff_vibrations_per_cm": [2391, 3845], "bonded_neighbours_Å": {"Si81": "H111 1.45, F112 1.59, O57 1.62, O78 1.63", "O85": "H113 0.96, Si61 1.61", "F112": "Si81 1.59", "H113": "O85 0.96"}, "bader_charges_e": {"Si81": 3.1, "O85": -1.48, "F112": -0.85, "H113": 0.69, "sum over the atoms from the gas": -0.16}, "gap_eV": {"r²SCAN+rVV10": 6.55, "HSE06-D3(BJ)": 7.51}, "dipole_e_Å": 0.1}]}, "structures": {"about": "Positions in Å of the reacting groups and the atoms that hold them, with the vacuum along +z. The minima and saddles are r²SCAN+rVV10's. The slab is periodic in its plane, so two bonded atoms may be printed a cell apart.", "the path's start": "O57 5.34 11.17 11.67; Si61 7.41 14.08 11.84; O78 3.74 13.12 12.41; Si81 5.09 12.30 12.80; O85 6.33 13.38 12.87; H111 4.96 11.74 14.15; F112 6.01 15.10 14.87; H113 6.14 14.45 14.20", "the saddle": "O57 5.37 11.34 11.62; Si61 7.44 14.10 11.84; O78 3.66 13.05 12.45; Si81 4.97 12.25 12.98; O85 6.39 13.33 12.87; H111 4.87 11.17 13.97; F112 4.97 13.39 14.50; H113 6.00 13.75 13.81", "the path's end": "O57 5.29 11.11 11.70; Si61 7.48 14.20 11.83; O78 3.57 12.90 12.51; Si81 4.43 11.60 12.98; O85 6.38 13.64 12.87; H111 3.56 10.52 13.43; F112 5.27 11.91 14.29; H113 6.64 13.32 13.73"}, "run_times": ["search for the lowest product with the learned potential PET-MAD and D3(BJ) (113 atoms): 534 s on 16 vCPUs (AMD EPYC).", "search for the step's paths with the learned potential PET-MAD and D3(BJ) (113 atoms): 2,721 s on 16 vCPUs (Intel Xeon).", "starts for a second search with the learned potential PET-MAD and D3(BJ) (113 atoms): 596 s on 8 vCPUs (AMD EPYC).", "searches for saddles and their ends with a learned potential, and not DFT (113 atoms): 47 s on one shared H100.", "single points on a second search's paths with the learned potential PET-MAD and D3(BJ) (113 atoms): 186 s on 4 vCPUs (AMD EPYC).", "first guesses at the step's saddles with the learned potential PET-MAD and D3(BJ) (113 atoms): 484 s on 16 vCPUs (AMD EPYC).", "relaxations with a learned potential, and not DFT (113 atoms): 43 s on one shared H100.", "checks of the proposed structures with the learned potential PET-MAD and D3(BJ) (113 atoms): 19 s on 8 vCPUs (Intel Xeon).", "single points of a molecule or a capped cluster in HSE06-D3(BJ), ωB97M-V, r²SCAN+rVV10, in a triple-zeta basis, in PySCF, 5 runs (2 to 13 atoms): 10 to 72 s each on 8 vCPUs (AMD EPYC).", "CCSD(T) of a molecule or a capped cluster in a triple-zeta basis, with MP2 in a quadruple-zeta one, in PySCF, 5 runs (2 to 13 atoms): 10 to 136 s each on 8 vCPUs (AMD EPYC)."]}